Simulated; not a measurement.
{"formula": "CsCr5Se8", "space_group": "C2/m", "property": "band gap and magnetic moments under pressure", "method": {"name": "r²SCAN, from cells of slightly less and more volume with the shape and atoms relaxed, at 0 K", "program": "dft", "known_error": "In our tests of r²SCAN on nine mostly stiff crystals without moments, the gap's dE/d ln V was on average 1.0 eV from the measured one and its dE/dP 7 meV per GPa, though a soft crystal's error per GPa can be many times that, and those tests say nothing of a magnet's slopes."}, "notes": ["The remaining notes are on the crystal's structure and ground state.", "r²SCAN can choose the wrong magnetic order, or give one to a crystal that really has none."], "caution": "Some of these results are doubtful; see the notes after them.", "structure": {"cell": {"a": 19.04, "b": 3.693, "c": 9.236, "beta": 104.82}, "sites": [["Cs", "2a", 0, 0, 0], ["Cr", "2d", 0, 0.5, 0.5], ["Cr", "4i", 0.1596, 0, 0.4812], ["Cr", "4i", 0.2049, 0, 0.8342], ["Se", "4i", 0.0758, 0, 0.6515], ["Se", "4i", 0.2608, 0, 0.3422], ["Se", "4i", 0.3279, 0, 0.0123], ["Se", "4i", 0.4122, 0, 0.6656]], "relaxed_in": "r²SCAN", "starting_structure": "a calculated one from the Materials Project"}, "values": {"gap_slope_with_pressure_meV_per_GPa": -31.2, "gap_slope_with_log_volume_eV": 1.59, "least_direct_gap_slope_with_log_volume_eV": 0.65, "log_moment_slope_with_log_volume": 0.41, "hydrostatic_bulk_modulus_GPa": 51.1}, "ground_state": {"method": "r²SCAN", "program": "dft", "energy_above_hull_meV_per_atom": 0, "band_gap_eV": 0.5, "magnetic_order": "ferromagnetic", "kind_of_order_is_decided_in_this_method": false}, "notes_on_the_results": {"notes": ["With 2% less and more volume (steps of 0.02 in ln V), and the shape and atoms relaxed, in the same magnetic order, the pressure changes by +1.07 and −0.97 GPa, which is a bulk modulus of 51.1 GPa. Each 1% of volume changes a by 0.33%, b by 0.25% and c by 0.48%, and the angles too.", "The r²SCAN gap changes by −34 meV when squeezed and by +30 meV when stretched, so dE/d ln V is 1.59 eV and dE/dP is −31.2 meV per GPa.", "The least direct gap changes by −15 meV when squeezed and by +11 meV when stretched, so its dE/d ln V is 0.65 eV and its dE/dP is −12.7 meV per GPa.", "The integral of the spin density's size, which is 1.28 μB per atom, changes by −0.80% when squeezed and by +0.82% when stretched, so d ln m/d ln V is 0.41. The net moment doesn't change.", "A slope of under 1 eV in the volume is within the method's error, so even its sign is unsure.", "The remaining notes are on the crystal's structure and ground state.", "The magnetic order is undecided, since the lowest states are too close to rank with confidence.", "The gap depends on the order: in r²SCAN and on the same k-points, another state, with opposed spins and no net moment, has a gap that is 0.42 eV wider.", "Without a U, the gap in r²SCAN of a compound with moments on an open d shell can be several times too narrow."]}, "run_times": {"this_property": ["r²SCAN relaxation in a fixed cell, 7 runs (14 atoms, 144 k-points, spin-polarised): from 30 s (2 steps) to 52 s (4 steps) on 16 vCPUs (AMD EPYC), summing to 4.8 min.", "r²SCAN single point with band energies, 3 runs (14 atoms, 144 k-points, spin-polarised): from 22 s (bands at 47 k-points) to 31 s (bands at 48 k-points) on 16 vCPUs (AMD EPYC), summing to 78 s.", "Together these used 98 vCPU-minutes."]}}